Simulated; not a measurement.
{"formula": "SrIrIn3Ga", "space_group": "Pmma", "property": "plasma frequency and Fermi velocity", "method": {"name": "r²SCAN", "program": "The DFT code and BoltzTraP2 26.3.1", "known_error": "In our tests on 28 metals, its plasma frequencies missed the measured ones by 13% in the median and were mostly too high, most of all in the magnets Fe and FeSn, at 1.7 and 2.6 times the measured."}, "notes": ["BoltzTraP2 interpolated the bands from 140 irreducible k-points. The sums over the Fermi surface are at 300 K, without spin–orbit coupling. The plasma frequency is Drude's, unscreened. All electrons are taken to have one mean free path λ, which isn't calculated. Correlations that make electrons heavier are left out."], "values": {"plasma_frequency_eV": 3.23, "rms_fermi_velocity_1e5_m_per_s": 6.9, "resistivity_times_mean_free_path_1e-16_ohm_m2": 34.3, "lowest_plasma_frequency_eV": 2.1, "highest_plasma_frequency_eV": 4.42, "resistivity_times_mean_free_path_along_best_axis_1e-16_ohm_m2": 19.5, "resistivity_times_mean_free_path_along_worst_axis_1e-16_ohm_m2": 75.4}, "structure": {"cell": {"a": 8.784, "b": 4.205, "c": 7.524}, "sites": [["Sr", "2e", 0.25, 0, 0.3754], ["Ir", "2e", 0.25, 0, 0.8181], ["In", "2a", 0, 0, 0], ["In", "4j", 0.0674, 0.5, 0.6874], ["Ga", "2f", 0.25, 0.5, 0.0371]], "relaxed_in": "r²SCAN", "starting_structure": "a calculated one from the Open Quantum Materials Database"}, "ground_state": {"method": "r²SCAN", "program": "dft", "energy_above_hull_meV_per_atom": 67, "magnetic_order": "none"}, "notes_on_the_results": {"notes": ["The plasma frequency is 4.42 eV along b, 2.71 along c and 2.10 along a, with a root mean square of 3.23. On their own k-mesh, these sums have 0.19 states per eV and atom at the Fermi level.", "The resistivity times λ is 19.5 × 10⁻¹⁶ Ω m² along b, 43.9 along c and 75.4 along a, with a harmonic mean of 34.3.", "The remaining notes are on the crystal's structure and ground state.", "The crystal lies 67 meV per atom above another structure of this formula, one from OQMD in space group Pmma too but with its atoms arranged differently."]}, "run_times": {"this_property": ["r²SCAN single point with band energies, 3 runs (12 atoms, 168 k-points): from 15 s (bands at 60 k-points) to 29 s (bands at 320 k-points) on 16 vCPUs (Intel Xeon), summing to 72 s.", "BoltzTraP2, band interpolation and Boltzmann transport, 2 runs (12 atoms, 5 bands): 4 s (60 irreducible k-points) and 4 s (140 irreducible k-points) on 4 vCPUs (Intel Xeon).", "Together these used 20 vCPU-minutes."]}}